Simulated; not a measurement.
{"formula": "CoRhF6", "space_group": "P-1", "property": "band gap", "method": {"name": "HSE06, without phonons or spin–orbit coupling", "program": "dft", "known_error": "In our tests on 44 magnetic insulators of 3d metals, HSE06 missed the measured gap, mostly an edge of absorption, by 0.7 eV on average, and was usually too wide."}, "notes": ["Those differ slightly, which adds to the error of any difference between the runs, and can by itself fail a check.", "Whether the gap is direct is judged in the zone of the magnetic cell, which is twice as large as the crystal's primitive cell and folds its bands.", "HSE06 can hold up moments and open a false gap in a compound that is really a metal, as many with one d electron or a mixed valence are.", "An atomic sphere holds only a third to three quarters of a 4d or 5d ion's spin.", "The remaining notes are on the crystal's structure and ground state.", "r²SCAN+U can choose the wrong magnetic order, or give one to a crystal that really has none.", "With a U, an order of the d orbitals can distort a crystal far more than it really does."], "caution": "The crystal's structure or ground state is in some doubt; see the notes after the results.", "structure": {"cell": {"a": 4.939, "b": 4.99, "c": 5.335, "alpha": 62.79, "beta": 62.55, "gamma": 60.72}, "sites": [["Co", "1a", 0, 0, 0], ["Rh", "1h", 0.5, 0.5, 0.5], ["F", "2i", 0.1134, 0.7377, 0.7444], ["F", "2i", 0.2597, 0.5972, 0.2551], ["F", "2i", 0.3981, 0.1069, 0.7483]], "relaxed_in": "r²SCAN+U (U = 2.3 eV on Co)", "starting_structure": "a calculated one from the Open Quantum Materials Database"}, "values": {"band_gap_eV": 1.1, "gap_type": "direct", "least_direct_gap_eV": 1.1, "sizes_of_the_largest_moments_within_atomic_spheres_μB": {"Co": 2.64, "Rh": 0.6}}, "ground_state": {"method": "r²SCAN+U", "program": "dft", "energy_above_hull_meV_per_atom": 0, "band_gap_eV": 0.29, "magnetic_order": "antiferromagnetic", "kind_of_order_is_decided_in_this_method": false}, "notes_on_the_results": {"notes": ["HSE06 was started in more than one way, since it can stay in whichever state of an open shell it begins with.", "The run that is given began from a filling of the orbitals that a search in PBEsol+U had found, with a U on the d or f orbitals in its semilocal first stage alone.", "It ends 19 meV per atom below the state that HSE06 reaches from r²SCAN+U's moments alone, on the same structure.", "The remaining notes are on the crystal's structure and ground state.", "The crystal's relaxation began in space group R-3 with 8 atoms in the primitive cell, and didn't keep that symmetry.", "The ground state leaves out spin–orbit coupling, which is strong on Rh, and can change or remove the moments, and with them the order and any gap."]}, "run_times": {"this_property": ["HSE06 single point with band energies (16 atoms, 40 k-points, bands at 6 k-points, spin-polarised): 69 s on 16 vCPUs (AMD EPYC).", "PBEsol+U single point (16 atoms, 18 k-points, spin-polarised): 69 s on 4 vCPUs (Intel Xeon).", "PBEsol+U single point (16 atoms, 18 k-points, spin-polarised): 8 s on 16 vCPUs (Intel Xeon).", "PBEsol+U search for the lowest filling of the orbitals (16 atoms, 18 k-points, spin-polarised, light settings): 2.7 min on 4 vCPUs (Intel Xeon).", "HSE06 single point with band energies, 2 runs (16 atoms, 40 k-points, spin-polarised): 12 min (bands at 7 k-points) and 12 min (bands at 6 k-points) on 16 vCPUs (Intel Xeon).", "Together these used 7.1 vCPU-hours."]}}